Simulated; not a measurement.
{"formula": "MgPt4Ga2Al", "space_group": "R-3m", "property": "plasma frequency and Fermi velocity", "method": {"name": "r²SCAN", "program": "The DFT code and BoltzTraP2 26.3.1", "known_error": "In our tests on 28 metals, its plasma frequencies missed the measured ones by 13% in the median and were mostly too high, most of all in the magnets Fe and FeSn, at 1.7 and 2.6 times the measured."}, "notes": ["BoltzTraP2 interpolated the bands from 1248 irreducible k-points. The sums over the Fermi surface are at 300 K, without spin–orbit coupling. The plasma frequency is Drude's, unscreened. All electrons are taken to have one mean free path λ, which isn't calculated. Correlations that make electrons heavier are left out."], "values": {"plasma_frequency_eV": 6.39, "rms_fermi_velocity_1e5_m_per_s": 10.4, "resistivity_times_mean_free_path_1e-16_ohm_m2": 13.0, "lowest_plasma_frequency_eV": 5.2, "highest_plasma_frequency_eV": 6.9, "resistivity_times_mean_free_path_along_best_axis_1e-16_ohm_m2": 11.1, "resistivity_times_mean_free_path_along_worst_axis_1e-16_ohm_m2": 19.5}, "structure": {"cell": {"a": 4.336, "c": 22.243}, "sites": [["Mg", "3a", 0, 0, 0], ["Pt", "6c", 0, 0, 0.1312], ["Pt", "6c", 0, 0, 0.3903], ["Ga", "6c", 0, 0, 0.2583], ["Al", "3b", 0, 0, 0.5]], "relaxed_in": "r²SCAN", "starting_structure": "a calculated one from the Alexandria database"}, "ground_state": {"method": "r²SCAN", "program": "dft", "energy_above_hull_meV_per_atom": 83, "magnetic_order": "none"}, "notes_on_the_results": {"notes": ["The plasma frequency is 6.90 eV in the ab plane and 5.20 along c, with a root mean square of 6.39. On their own k-mesh, these sums have 0.22 states per eV and atom at the Fermi level.", "The resistivity times λ is 11.1 × 10⁻¹⁶ Ω m² in the ab plane and 19.5 along c, with a harmonic mean of 13.0."]}, "run_times": {"this_property": ["r²SCAN single point with band energies, 2 runs (8 atoms, 392 k-points): 7 s (bands at 88 k-points) and 9 s (bands at 169 k-points) on 4 vCPUs (AMD EPYC).", "r²SCAN single point with band energies, 5 runs (8 atoms, 392 k-points): from 14 s (bands at 512 k-points) to 43 s (bands at 1,248 k-points) on 16 vCPUs (Intel Xeon), summing to 2.0 min.", "BoltzTraP2, band interpolation and Boltzmann transport, 4 runs (8 atoms, 5 bands): from 9 s (169 irreducible k-points) to 17 s (1,248 irreducible k-points) on 4 vCPUs (AMD EPYC), summing to 50 s.", "Together these used 36 vCPU-minutes."]}}